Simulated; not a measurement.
{"formula": "Ni3Zn", "space_group": "I4/mmm", "property": "orbital make-up of the electronic states", "method": {"name": "r²SCAN, with Löwdin's projections of the states", "program": "our DFT code", "known_error": "In our tests on 61 crystals, our DFT code and VASP agreed within 0.05 eV on a centre and 1 point on a share nine times in ten, but another choice of orbitals often changes a share by 10 to 60% of itself, and typically moves a centre by 0.1 eV, or by 0.3 for an early metal's d and 0.7 for a metal's p."}, "notes": ["Our DFT code projects the states on free atoms' orbitals, made orthogonal by Löwdin's method, and our own script averages over energy, so counts and shares are approximate.", "A shell's centre is the mean energy of the middle 80% of its filled states, over all its element's atoms, and its marks are the means around their 10% and 90% points. Its count includes its share of the bonds, so a formally empty shell has one too.", "In our tests against measurement (in arXiv:1505.05245 and arXiv:2007.11150), r²SCAN put the d states of Zn and Cd 1.6 to 3.2 eV too high.", "Energies are from the Fermi level, and states are counted down to −12 eV, or −17 for Zn 3d. A shell may have gaps between its marks, so its centre is a mean and needn't be a level. Weight in a distant band can pull a mark far out, and the centre too.", "Densities of states are of both spins, and are converged to about 5%, except beside narrow peaks and in dips. Those at the Fermi level are averaged over about 0.1 eV, so beside a steep edge they take in its tail.", "The rest of the states lies in shells that aren't named, such as most elements' outer s, or in no orbital, as between the atoms. Most metals' empty p shells aren't projected on, so their neighbours' counts and shares take in part of that weight.", "The remaining notes are on the crystal's structure and ground state.", "r²SCAN can give a metal moments that are too large, or that the real one lacks, and can choose the wrong order."], "structure": {"cell": {"a": 3.575, "c": 6.904}, "sites": [["Ni", "2a", 0, 0, 0], ["Ni", "4d", 0, 0.5, 0.25], ["Zn", "2b", 0, 0, 0.5]], "relaxed_in": "r²SCAN", "starting_structure": "a calculated one from the Materials Project"}, "values": {"filled_shells": {"Ni 3d": {"electrons_per_atom": 8.9, "centre_eV": -2.08, "lower_mark_eV": -3.8, "upper_mark_eV": -0.8}, "Zn 3d": {"electrons_per_atom": 10.0, "centre_eV": -7.41, "lower_mark_eV": -7.6, "upper_mark_eV": -6.7}}, "states_at_the_fermi_level_per_eV_per_atom": 0.78, "mean_states_per_eV_per_atom_in_ranges_from_the_fermi_level": {"−1.5 to 0 eV": 1.71, "−0.3 to 0 eV": 0.61, "0 to 0.3 eV": 1.12, "0 to 1.5 eV": 0.5}, "shares_at_the_fermi_level_percent": {"Ni 3d": 85, "the rest": 14}, "states_at_the_fermi_level_per_eV_per_atom_of_its_element": {"Ni 3d": 0.88, "Zn 3d": 0.014}}, "ground_state": {"method": "r²SCAN", "program": "our DFT code", "energy_above_hull_meV_per_atom": 20, "magnetic_order": "ferromagnetic"}, "notes_on_the_results": {"notes": ["Within 1.5 eV of the Fermi level the density of states, per eV and atom and averaged over about 0.1 eV, is highest (2.99) at −1.00 eV. It stays above half of that from −2.08 to −0.68 eV, which reaches beyond those 1.5 eV. Within 1.5 eV of the Fermi level it is lowest (0.30) at +1.10 eV."]}, "run_times": {"this_property": ["Our DFT code, r²SCAN single point with density of states (4 atoms, 11×11×11 k-mesh, 21×21×21 k-mesh for the density of states, spin-polarised): 20 s on 16 vCPUs (AMD EPYC)."]}}